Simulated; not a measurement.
{"series": "CoF*, on the clean faces of conductors", "what_changes": "the face", "about": "These values are gathered from the members' own records, and the series may have further members that aren't given here. A pair of members is compared in the methods that have both. The methods disagree on it if two put it in opposite orders, each by more than any stated margin, and it's otherwise too close to tell if one is within that margin. Signs are counted likewise. A percentage is null where the mean size is within the margin. Agreement between methods doesn't show that they're right.", "quantities": [{"quantity": "the energy of Co(solid) + HF(g) → CoF* + 0.5 H2(g), in eV", "methods_and_checks": ["Plane-wave PAW DFT. rev-vdW-DF2 made the structures and vibrations, from starts that learned potentials proposed, and r²SCAN+rVV10, optB88-vdW and RPBE are single points on those structures. optB88-vdW is close kin to rev-vdW-DF2, so their agreement shows little, and RPBE has no dispersion, so it binds large fragments too weakly. A star marks what is adsorbed. Each fragment is alone in its cell on a clean face, where a film that grows is crowded and rough. Energies are electronic, with no zero-point energy unless they say so. Against 9 binding energies of H, O and small molecules on Ru, Rh and Ir, derived from measurements, the mean absolute error was 0.33 eV (29% of the mean size) in rev-vdW-DF2, 0.49 (43%) in r²SCAN+rVV10, 0.33 (29%) in optB88-vdW and 0.29 (25%) in RPBE. In rev-vdW-DF2, all of them were too strong. RPBE's error is mostly that of NH₃ and two alkanes, which it binds too weakly or not at all. In rev-vdW-DF2, 7 differences between them of over 0.2 eV (0.61 on average) were 25% off, and 100% had the right sign. So rev-vdW-DF2 missed our pass mark (0.2 eV and 25%, with differences under 50% off and 85% right in sign). Trends between faces are barely tested. No measured case had a halogen, a precursor or a large ligand, or was on Mo or a compound. In all 26 whole reactions that were checked against tabulated enthalpies (of metal halides, carbonyls and RuO₄), all four methods put the way from the gaseous precursor to the film too far uphill, by a mean 1.6 to 1.9 eV a molecule (47% to 57% of the mean size). Their spread doesn't show this error, and how it's shared among the steps is unknown."], "members": [{"member": "Co(0001)", "rev-vdW-DF2": 0.19, "r²SCAN+rVV10": -0.11, "optB88-vdW": 0.07, "RPBE": 0.18}, {"member": "CoSi(100)", "note": "It has a moment, but r²SCAN+rVV10 would make the whole slab a magnet. So that method ran without spin, and its energy includes rev-vdW-DF2's change with spin, of -0.08 eV. The solid metal has r²SCAN+rVV10's own change with spin, which is larger than rev-vdW-DF2's. So no energy against it is given in that method where the surface takes rev-vdW-DF2's.", "rev-vdW-DF2": -0.01, "optB88-vdW": -0.13, "RPBE": 0.1}, {"member": "CoSi₂(110)", "note": "In DFT 1 of its 4 starts didn't stay whole, and the lowest of those became Co* + F*, so this minimum may be a high and short-lived one, whose energy is no guide to how strongly the face binds it.", "rev-vdW-DF2": 0.01, "r²SCAN+rVV10": -0.28, "optB88-vdW": -0.05, "RPBE": -0.09}, {"member": "CoSi₂(111)", "note": "In DFT 2 of its 3 starts didn't stay whole, and the lowest of those became Co* + F*, so this minimum may be a high and short-lived one, whose energy is no guide to how strongly the face binds it.", "rev-vdW-DF2": -0.44, "r²SCAN+rVV10": -0.62, "optB88-vdW": -0.48, "RPBE": -0.48}], "agreement": {"margin": 0.05, "all methods but RPBE": {"on_each_member's_sign": {"agree": 1, "disagree": 1, "too_close_to_tell": 2}, "on_each_pair's_order": {"agree": 5, "disagree": 0, "too_close_to_tell": 1}}, "all methods": {"on_each_member's_sign": {"agree": 1, "disagree": 2, "too_close_to_tell": 1}, "on_each_pair's_order": {"agree": 5, "disagree": 1}}, "optB88-vdW against rev-vdW-DF2": {"on_each_member's_sign": {"agree": 2, "disagree": 0, "too_close_to_tell": 2}, "on_each_pair's_order": {"agree": 5, "disagree": 0, "too_close_to_tell": 1}, "mean_difference": -0.085, "mean_absolute_difference_as_percent_of_the_mean_size": 52.3, "mean_absolute_difference_in_changes_between_members_as_percent_of_their_mean_size": 15.7}, "r²SCAN+rVV10 against rev-vdW-DF2": {"on_each_member's_sign": {"agree": 1, "disagree": 1, "too_close_to_tell": 1}, "on_each_pair's_order": {"agree": 3, "disagree": 0}, "mean_difference": -0.257, "mean_absolute_difference_as_percent_of_the_mean_size": 120.3, "mean_absolute_difference_in_changes_between_members_as_percent_of_their_mean_size": 19.0}, "RPBE against rev-vdW-DF2": {"on_each_member's_sign": {"agree": 2, "disagree": 0, "too_close_to_tell": 2}, "on_each_pair's_order": {"agree": 5, "disagree": 0, "too_close_to_tell": 1}, "mean_difference": -0.01, "mean_absolute_difference_as_percent_of_the_mean_size": 40.0, "mean_absolute_difference_in_changes_between_members_as_percent_of_their_mean_size": 34.6}}}]}